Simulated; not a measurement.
{"formula": "Cu6MgOF11", "space_group": "P1", "property": "altermagnetism and spin splitting", "method": {"name": "r²SCAN+U (U = 3 eV on Cu)", "program": "dft", "known_error": "Its classing of a given order agreed with a second analysis for all 137 antiferromagnets in our tests, so it is as sure as the calculated order and structure."}, "notes": ["In the calculated order, spins are parallel out to 3.26 Å, and opposed in all of the Cu1–Cu2 pairs at 3.35 Å and in none of the Cu1–Cu5 pairs at 3.40 Å. An element's sites are numbered as they come in the structure. The real crystal's pattern can be another.", "The remaining notes are on the crystal's structure and ground state.", "In our tests on five chlorides and bromides, the gap in r²SCAN with a U was up to 1.5 eV too narrow. We have tested no fluoride, whose gap may be several eV too narrow.", "r²SCAN+U can choose the wrong magnetic order, or give one to a crystal that really has none."], "caution": "The crystal's structure or ground state is in some doubt; see the notes after the results.", "values": {"is_altermagnet": false, "largest_spin_moment_within_a_sphere_μB": 0.77}, "structure": {"cell": {"a": 5.157, "b": 5.531, "c": 7.845, "alpha": 93.03, "beta": 85.19, "gamma": 79.3}, "sites": [["Cu", "1a", 0, 0, 0], ["Cu", "1a", 0.0492, 0.3976, 0.697], ["Cu", "1a", 0.0103, 0.6328, 0.2097], ["Cu", "1a", 0.3436, 0.0389, 0.2794], ["Cu", "1a", 0.5137, 0.517, 0.0079], ["Cu", "1a", 0.5897, 0.977, 0.7013], ["Mg", "1a", 0.5662, 0.5072, 0.5082], ["O", "1a", 0.273, 0.8012, 0.1104], ["F", "1a", 0.2064, 0.1011, 0.8065], ["F", "1a", 0.3165, 0.3039, 0.4473], ["F", "1a", 0.2518, 0.3202, 0.1275], ["F", "1a", 0.3514, 0.5442, 0.745], ["F", "1a", 0.3611, 0.8203, 0.4575], ["F", "1a", 0.8274, 0.6456, 0.9341], ["F", "1a", 0.8065, 0.2272, 0.5911], ["F", "1a", 0.7369, 0.467, 0.2714], ["F", "1a", 0.7862, 0.9575, 0.2208], ["F", "1a", 0.6986, 0.1968, 0.925], ["F", "1a", 0.849, 0.6746, 0.5876]], "relaxed_in": "r²SCAN+U (U = 3 eV on Cu)", "starting_structure": "a calculated one from the Materials Project"}, "ground_state": {"method": "r²SCAN+U", "program": "dft", "energy_above_hull_meV_per_atom": 81, "magnetic_order": "antiferromagnetic"}, "notes_on_the_results": {"notes": ["It isn't an altermagnet, since a translation takes one spin's atoms to the other's, which makes the two spins' bands the same at every k-point. None of the orders that were searched is one.", "The remaining notes are on the crystal's structure and ground state.", "The crystal's relaxation moved far from the starting structure."]}}